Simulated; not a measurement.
{"formula": "SrLaAgSe3", "space_group": "Pnma", "property": "phonon spectrum", "method": {"name": "harmonic phonons by finite displacements in r²SCAN+rVV10", "program": "The DFT code for the forces and phonopy 4.13 for the interpolation, with our own scripts for the force constants and sums", "known_error": "In our tests of r²SCAN on insulators without moments, the highest optical frequency at Γ, without any longitudinal shift, was typically 1.3% from the measured one (91 crystals) and the entropy at 298 K 1.2% (62), with nine in ten within about 6 and 4%, but one soft polar mode was 30% too low."}, "notes": ["The force constants are from frozen waves at 8 distinct wavevectors, on a superlattice that is at least 8 Å across.", "The LO–TO splitting is from Born charges and ε∞ found by perturbation theory with r²SCAN.", "The optical frequencies at Γ are without the shift of the longitudinal modes.", "On a superlattice under 10 Å across the displacements may be off by 5% or more, since it has few of the long waves on which they rest.", "The sums over the modes are given whether or not the crystal survives to each temperature, and leave out anharmonicity and thermal expansion.", "An instability between the calculated wavevectors could be missed, as could a weak one to a uniform strain.", "The Debye temperature is that of a Debye spectrum with the same mean frequency, and can lie far from the usual one, which rests on the sound waves.", "The dispersion's lines are in the reciprocal axes of the conventional cell, and run from Γ up to the wave that doubles the primitive cell. A point with * is interpolated, which is least sure for the lowest branches, and can make a real mode imaginary. At ζ = 0 the longitudinal modes have their shift for that direction. On a superlattice under 10 Å across, a low mode with * can be off by half or more, as one was in our test of HfVGe.", "Wavevectors q are in the reciprocal axes of the conventional cell.", "The remaining notes are on the crystal's structure and ground state.", "r²SCAN+rVV10 puts Cu's and Ag's filled d levels too high, so such a compound's gap is typically 0.6 to 1.1 eV too narrow, and can close."], "structure": {"cell": {"a": 11.133, "b": 4.275, "c": 13.763}, "sites": [["Ag", "4c", 0.2341, 0.25, 0.2263], ["Sr", "4c", 0.2829, 0.25, 0.5032], ["La", "4c", 0.0176, 0.25, 0.7378], ["Se", "4c", 0.0442, 0.25, 0.1124], ["Se", "4c", 0.2614, 0.25, 0.8412], ["Se", "4c", 0.4078, 0.25, 0.0984]], "relaxed_in": "r²SCAN+rVV10", "starting_structure": "a calculated one from the Open Quantum Materials Database"}, "values": {"has_imaginary_modes": false, "highest_frequency_cm-1": 201, "optical_frequencies_at_gamma_cm-1": [30, 37, 42, 48, 49, 50, 56, 56, 56, 58, 58, 59, 59, 65, 66, 71, 73, 79, 81, 83, 83, 84, 85, 90, 90, 90, 92, 100, 107, 109, 112, 114, 116, 118, 119, 121, 124, 126, 127, 129, 130, 130, 131, 131, 134, 142, 143, 145, 148, 150, 152, 155, 156, 156, 157, 157, 158, 159, 160, 162, 171, 174, 175, 175, 176, 180, 180, 186, 199], "highest_longitudinal_frequency_at_gamma_cm-1": 201, "frequencies_at_zone_boundary_cm-1": {"q = (0, 0, 1/2)": [20, 20, 26, 26, 38, 38, 44, 44, 50, 50, 54, 54, 57, 57, 63, 63, 64, 64, 74, 74, 80, 80, 83, 83, 84, 84, 90, 90, 94, 94, 99, 99, 115, 115, 119, 119, 122, 122, 125, 125, 128, 128, 128, 128, 130, 130, 131, 131, 142, 142, 145, 145, 151, 151, 156, 156, 157, 157, 160, 160, 161, 161, 168, 168, 176, 176, 178, 178, 183, 183, 200, 200], "q = (1/2, 0, 1/2)": [26, 26, 34, 34, 36, 36, 40, 40, 52, 52, 59, 59, 60, 60, 62, 62, 66, 66, 69, 69, 86, 86, 87, 87, 88, 88, 88, 88, 91, 91, 95, 95, 110, 110, 112, 112, 117, 117, 118, 118, 129, 129, 130, 130, 132, 132, 133, 133, 148, 148, 149, 149, 156, 156, 157, 157, 157, 157, 158, 158, 162, 162, 165, 165, 177, 177, 179, 179, 190, 190, 193, 193], "q = (1/2, 0, 0)": [27, 27, 29, 29, 41, 41, 47, 47, 50, 50, 54, 54, 57, 57, 63, 63, 64, 64, 70, 70, 86, 86, 86, 86, 88, 88, 90, 90, 91, 91, 99, 99, 108, 108, 113, 113, 116, 116, 118, 118, 128, 128, 130, 130, 130, 130, 134, 134, 147, 147, 152, 152, 156, 156, 156, 156, 157, 157, 159, 159, 161, 161, 172, 172, 175, 175, 180, 180, 186, 186, 193, 193], "q = (0, 1/2, 0)": [53, 53, 53, 53, 57, 57, 60, 60, 65, 65, 66, 66, 70, 70, 72, 72, 72, 72, 76, 76, 80, 80, 92, 92, 94, 94, 100, 100, 100, 100, 102, 102, 116, 116, 124, 124, 125, 125, 129, 129, 131, 131, 134, 134, 137, 137, 138, 138, 139, 139, 146, 146, 156, 156, 160, 160, 163, 163, 163, 163, 166, 166, 168, 168, 171, 171, 174, 174, 179, 179, 185, 185], "q = (0, 1/2, 1/2)": [53, 53, 53, 53, 56, 56, 61, 61, 65, 65, 67, 67, 69, 69, 72, 72, 73, 73, 75, 75, 80, 80, 92, 92, 94, 94, 98, 98, 100, 100, 105, 105, 116, 116, 123, 123, 125, 125, 127, 127, 132, 132, 133, 133, 137, 137, 138, 138, 139, 139, 147, 147, 155, 155, 160, 160, 162, 162, 163, 163, 165, 165, 168, 168, 171, 171, 174, 174, 178, 178, 185, 185], "q = (1/2, 1/2, 1/2)": [53, 53, 53, 53, 63, 63, 63, 63, 64, 64, 64, 64, 72, 72, 72, 72, 75, 75, 75, 75, 87, 87, 87, 87, 95, 95, 95, 95, 100, 100, 100, 100, 118, 118, 118, 118, 125, 125, 125, 125, 132, 132, 132, 132, 138, 138, 138, 138, 150, 150, 150, 150, 156, 156, 156, 156, 162, 162, 162, 162, 167, 167, 167, 167, 172, 172, 172, 172, 182, 182, 182, 182], "q = (1/2, 1/2, 0)": [53, 53, 53, 53, 62, 62, 62, 62, 64, 64, 64, 64, 72, 72, 72, 72, 75, 75, 75, 75, 88, 88, 88, 88, 94, 94, 94, 94, 100, 100, 100, 100, 120, 120, 120, 120, 124, 124, 124, 124, 132, 132, 132, 132, 138, 138, 138, 138, 151, 151, 151, 151, 154, 154, 154, 154, 163, 163, 163, 163, 167, 167, 167, 167, 172, 172, 172, 172, 183, 183, 183, 183]}, "dispersion_cm-1": {"(ζ, 0, 0)": {"ζ = 0": [0, 0, 0, 30, 37, 42, 49, 49, 50, 56, 56, 57, 58, 58, 59, 59, 65, 67, 71, 73, 79, 81, 83, 83, 84, 85, 90, 90, 90, 98, 100, 107, 109, 112, 114, 116, 118, 119, 121, 124, 126, 127, 129, 130, 131, 131, 134, 142, 143, 145, 148, 150, 152, 155, 156, 156, 157, 157, 158, 159, 160, 162, 171, 174, 174, 175, 176, 180, 180, 186, 192, 199], "ζ = 1/4*": [14, 15, 26, 37, 40, 41, 43, 44, 50, 52, 55, 56, 58, 58, 61, 64, 64, 65, 68, 75, 82, 83, 84, 85, 85, 88, 89, 90, 90, 96, 100, 106, 108, 109, 113, 114, 117, 117, 120, 123, 127, 127, 129, 129, 130, 131, 133, 139, 141, 147, 149, 153, 154, 155, 156, 156, 157, 158, 158, 159, 159, 162, 171, 173, 174, 176, 177, 179, 182, 189, 191, 197], "ζ = 1/2": [27, 27, 29, 29, 41, 41, 47, 47, 50, 50, 54, 54, 57, 57, 63, 63, 64, 64, 70, 70, 86, 86, 86, 86, 88, 88, 90, 90, 91, 91, 99, 99, 108, 108, 113, 113, 116, 116, 118, 118, 128, 128, 130, 130, 130, 130, 134, 134, 147, 147, 152, 152, 156, 156, 156, 156, 157, 157, 159, 159, 161, 161, 172, 172, 175, 175, 180, 180, 186, 186, 193, 193]}, "(0, ζ, 0)": {"ζ = 0": [0, 0, 0, 30, 37, 42, 48, 49, 50, 56, 56, 57, 58, 58, 59, 59, 65, 67, 71, 73, 79, 81, 83, 83, 84, 85, 90, 90, 90, 92, 100, 107, 109, 112, 115, 116, 118, 119, 121, 124, 126, 127, 129, 130, 130, 131, 134, 142, 143, 145, 148, 150, 151, 152, 155, 156, 157, 157, 158, 159, 161, 162, 171, 174, 175, 175, 176, 180, 180, 186, 199, 201], "ζ = 1/4*": [40, 43, 44, 50, 51, 51, 56, 57, 58, 59, 60, 63, 64, 65, 71, 73, 75, 75, 78, 78, 83, 86, 91, 91, 94, 94, 95, 97, 101, 102, 105, 105, 106, 112, 114, 117, 117, 117, 119, 127, 130, 130, 130, 133, 135, 137, 138, 139, 139, 142, 148, 150, 150, 152, 154, 159, 161, 161, 161, 163, 166, 167, 167, 171, 171, 171, 173, 174, 176, 177, 183, 196], "ζ = 1/2": [53, 53, 53, 53, 57, 57, 60, 60, 65, 65, 66, 66, 70, 70, 72, 72, 72, 72, 76, 76, 80, 80, 92, 92, 94, 94, 100, 100, 100, 100, 102, 102, 116, 116, 124, 124, 125, 125, 129, 129, 131, 131, 134, 134, 137, 137, 138, 138, 139, 139, 146, 146, 156, 156, 160, 160, 163, 163, 163, 163, 166, 166, 168, 168, 171, 171, 174, 174, 179, 179, 185, 185]}, "(0, 0, ζ)": {"ζ = 0": [0, 0, 0, 30, 37, 42, 48, 49, 50, 56, 56, 57, 58, 58, 59, 59, 65, 67, 71, 73, 80, 81, 83, 83, 84, 85, 90, 90, 90, 92, 100, 107, 109, 114, 116, 118, 118, 121, 123, 126, 127, 129, 130, 130, 131, 131, 133, 134, 142, 143, 145, 149, 150, 152, 155, 156, 157, 157, 158, 159, 161, 161, 168, 171, 174, 175, 176, 180, 180, 186, 199, 201], "ζ = 1/4*": [11, 13, 20, 28, 36, 39, 46, 50, 50, 53, 55, 55, 56, 58, 60, 61, 65, 66, 71, 75, 79, 82, 83, 83, 84, 84, 90, 90, 90, 95, 98, 103, 114, 114, 116, 118, 120, 121, 124, 127, 127, 129, 130, 130, 130, 131, 131, 132, 142, 143, 144, 147, 150, 152, 155, 156, 157, 158, 159, 159, 161, 161, 168, 169, 174, 177, 178, 179, 180, 186, 199, 201], "ζ = 1/2": [20, 20, 26, 26, 38, 38, 44, 44, 50, 50, 54, 54, 57, 57, 63, 63, 64, 64, 74, 74, 80, 80, 83, 83, 84, 84, 90, 90, 94, 94, 99, 99, 115, 115, 119, 119, 122, 122, 125, 125, 128, 128, 128, 128, 130, 130, 131, 131, 142, 142, 145, 145, 151, 151, 156, 156, 157, 157, 160, 160, 161, 161, 168, 168, 176, 176, 178, 178, 183, 183, 200, 200]}}, "density_of_states": {"bin_width_cm-1": 10, "percent_of_modes": [0, 0, 1, 1, 3, 8, 8, 7, 7, 6, 5, 6, 7, 7, 6, 7, 9, 8, 3, 1]}, "mean_frequency_cm-1": 115, "mean_frequency_by_element_cm-1": {"Ag": 91, "Sr": 96, "La": 109, "Se": 131}, "debye_temperature_of_the_mean_frequency_K": 220, "widest_gap_cm-1": 0, "zero_point_energy_meV_per_atom": 21.3, "vibrational_free_energy_meV_per_atom": {"50 K": 20, "100 K": 14, "200 K": -13, "298 K": -51, "600 K": -213, "1000 K": -488}, "vibrational_entropy_J_per_K_mol_atoms": {"50 K": 6.5, "100 K": 17.6, "200 K": 32.7, "298 K": 42.3, "600 K": 59.4, "1000 K": 72.1}, "isochoric_heat_capacity_J_per_K_mol_atoms": {"50 K": 11.6, "100 K": 19.7, "200 K": 23.4, "298 K": 24.2, "600 K": 24.8, "1000 K": 24.9}, "isochoric_specific_heat_at_298_K_J_per_g_K": 0.254, "mean_on_site_force_constant_N_per_m": {"Ag": 66, "Sr": 53, "La": 112, "Se": 87}, "rms_displacement_along_one_axis_at_298_K_Å": {"Ag": 0.123, "Sr": 0.116, "La": 0.094, "Se": 0.102}, "rms_displacement_along_one_axis_at_0_K_Å": {"Ag": 0.046, "Sr": 0.047, "La": 0.037, "Se": 0.044}, "rms_displacement_by_axis_at_298_K_Å": {"Ag": {"a": 0.116, "b": 0.124, "c": 0.129}, "Sr": {"a": 0.136, "b": 0.1, "c": 0.108}, "La": {"a": 0.09, "b": 0.082, "c": 0.107}, "Se": {"a": 0.106, "b": 0.098, "c": 0.101}}}, "ground_state": {"method": "r²SCAN+rVV10", "program": "dft", "energy_above_hull_meV_per_atom": 16, "magnetic_order": "none"}, "notes_on_the_results": {"notes": ["The zone's boundary is listed only where a wave doubles the cell. The softest mode there has 41% of its kinetic energy on Se, 26% on La, 20% on Ag and 12% on Sr, and moves the atoms mostly along a.", "The spectrum has no gap wider than 6 cm⁻¹."]}, "run_times": {"this_property": ["r²SCAN+rVV10 single point, 99 runs: from 16 s (24 atoms, 48 k-points) to 4.3 min (48 atoms, 24 k-points) on 16 vCPUs, summing to 2.3 h.", "r²SCAN DFPT permittivity and Born charges with their ground state (24 atoms, 24 k-points, further k-points of its own for the field's response): 3.4 min on 16 vCPUs (Intel Xeon).", "phonopy, phonon spectrum and thermal properties from given force constants (24 atoms): 3 s on 4 vCPUs (AMD EPYC).", "phonopy, phonon density of states from given force constants (24 atoms): 2 s on 4 vCPUs (AMD EPYC).", "phonopy, phonon dispersion from given force constants (24 atoms): 1 s on 4 vCPUs (AMD EPYC).", "Together these used 38 vCPU-hours."]}}